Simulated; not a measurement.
{"formula": "In2Te5", "space_group": "C2/m", "property": "band gap", "method": {"name": "HSE06, without phonons or spin–orbit coupling, but for the values that name the coupling", "program": "dft", "known_error": "In our tests on 150 semiconductors to which it gave 1 to 4 eV, HSE06 missed the measured gap by 0.3 eV on average, and was up to about 1 eV too narrow in ionic ones."}, "notes": ["HSE06's band edges were sought on its k-mesh, at points where the ground state's bands lie at or near their edges, and where its own levels pointed to a narrower gap. So a place that symmetry doesn't fix is usually taken from those bands, and is only rough.", "The change that spin–orbit coupling makes to the gap is from HSE06 made self-consistent with it.", "Coordinates of k are in the reciprocal axes of the conventional cell."], "structure": {"cell": {"a": 13.619, "b": 4.325, "c": 9.984, "beta": 124.38}, "sites": [["In", "4i", 0.3837, 0, 0.6017], ["Te", "2a", 0, 0, 0], ["Te", "4i", 0.1795, 0, 0.6185], ["Te", "4i", 0.3996, 0, 0.1051]], "relaxed_in": "r²SCAN+rVV10", "starting_structure": "a calculated one from the Alexandria database"}, "values": {"band_gap_eV": 1.1, "gap_type": "indirect", "valence_top_at": "near k = (0.07, 0.2, 0.05)", "conduction_bottom_at": "zone-boundary point k = (1, 0, −0.5)", "least_direct_gap_eV": 1.59, "least_direct_gap_at": "near k = (0.49, 0, −0.36)", "band_gap_with_spin_orbit_eV": 1.08, "least_direct_gap_with_spin_orbit_eV": 1.36}, "ground_state": {"method": "r²SCAN+rVV10", "program": "dft", "energy_above_hull_meV_per_atom": 0, "band_gap_eV": 0.82, "band_gap_with_spin_orbit_eV": 0.81, "magnetic_order": "none"}, "run_times": {"this_property": ["HSE06 single point with band energies, 2 runs (7 atoms): 15 s (24 k-points, bands at 4 k-points) and 30 s (81 k-points, bands at 9 k-points) on 16 vCPUs (AMD EPYC).", "HSE06+SOC single point with band energies (7 atoms, 24 k-points, bands at 4 k-points): 1.9 min on 16 vCPUs (AMD EPYC).", "Together these used 43 vCPU-minutes."]}}